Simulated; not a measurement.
{"material": "SrRu4Sb12", "space_group": "Im-3 (204)", "method": "Plane-wave PAW DFT in our DFT code, on a perfect, fully ordered crystal, which may really be disordered, or stable only at another pressure or temperature. The main method, r²SCAN, relaxed it at 0 K within its space group, and searched its primitive cell for a lower electronic or magnetic state. Its Fermi surface is in r²SCAN, PBEsol, LAK (the meta-GGA of Lebeda, Aschebrock and Kümmel), HSE06 and r²SCAN with spin–orbit coupling, all from that structure and any moments, with no further search. Spin–orbit coupling is left out unless it's named. The interpolated bands were cut into sheets at a row of energies, for a thermal mean at 295 K, and Chambers's formula was summed over the electrons' semiclassical orbits on them, without magnetic breakdown. Except in any section on phonons, the scattering isn't calculated. Every state is assumed to have either the same mean free path λ or the same relaxation time, whose size then cancels from the weak-field Hall coefficient. In r²SCAN, PBEsol, LAK, HSE06 and r²SCAN with spin–orbit coupling the sheets are the program's coarser ones, since the run with the usual ones failed. The Hall tensors for assumed scattering in r²SCAN, PBEsol, LAK, HSE06 and r²SCAN with spin–orbit coupling, at 295 K, and any bands' parts of them, come instead from further runs, in which our own code summed the weak-field limit of Chambers's formula over the sheets' triangles, with no orbits. Those sheets were cut at the usual accuracy. In LAK and r²SCAN with spin–orbit coupling that sum took a denser row of energies, since its terms change sharply with energy.", "definitions": "The Hall tensor R is that of E = (R B) × J, and is negative for electrons. Its mean is a third of its trace. The Hall density is 1/|eR|, from that mean, and counts the carriers only for a single round pocket. ρλ is the resistivity times an equal path, and its mean is that of the mean conductivity. The Hall mobility is the size of the mean R over the mean resistivity, so in an anisotropic metal it mixes directions. It's left out where the anisotropy is extreme, or puts it above the mobility for every choice of axes. The ballistic conductance is per area of the named plane. x lies along a, y in the plane of a and b, and z at right angles to both.", "tests": "Our tests, as shares of a Hall tensor's largest component (or of 0.5e-10 m³/C, if that is more), for assumed scattering: in the main method, finer meshes and sheets moved about 4,000 metals' tensors at 0 K by a median 0.3%, about one in 100 by over 10%, and the worst by 56%. Our own sum over the triangles stands in for the orbits where the usual sheets failed, where ρλ differs over tenfold between directions, or where the tensors at 0 and 295 K lie very far apart. In PBEsol, VASP with BoltzTraP2 repeated 131 cells of up to 8 atoms within a median 2.5% for equal paths and 5% for equal times, though a tenth were over about 20% off, and the worst 73%. The finer settings moved the mean transverse magnetoresistance at 100 T nm by a median 0.3% of itself and up to 20%, where it's over 0.001%. HSE06's k-mesh is twice as coarse as the others', and neither it nor the phonons' meshes were tested.", "lab_check": "Our Hall coefficients missed their lab check, which was fixed beforehand for equal paths. In 15 nonmagnetic compounds at room temperature, two of them silicides and none an aluminide, the main method's differed from the measured ones by a median 59%, with one sign wrong, and 5 of 14 elements' signs were wrong too. For equal times the compounds' differed by 57%, with no sign wrong. With the phonons' own scattering they differed by 39%, with no sign wrong, in the 14 that gave a value. Most of the measurements are of films or were read off figures, and three doubtful ones were left out. Other studies of three of our worst misses, which we looked for only afterwards, differ from those used by up to tenfold and lie nearer to ours, so these figures may overstate our errors up to twofold.", "series": ["Crystals in Im-3 with 4 Ru, 12 Sb and 1 X in the primitive cell: Hall coefficients"], "doubts": ["Some of these results are doubtful; see the notes after them."], "with_the_phonons'_scattering": "Its phonons weren't calculated, so its stability is unchecked too.", "Hall_coefficient_at_295_K_for_assumed_scattering_1e-10_m3_C": {"r²SCAN": {"equal_mean_free_paths": 10.3, "equal_relaxation_times": 1.06}, "PBEsol": {"equal_mean_free_paths": 11.1, "equal_relaxation_times": 1.64}, "LAK": {"equal_mean_free_paths": 10.1, "equal_relaxation_times": 0.718}, "HSE06": {"equal_mean_free_paths": 31.6}, "r²SCAN with spin–orbit coupling": {"equal_mean_free_paths": 1.16, "equal_relaxation_times": -9.99}}, "its_mean_for_equal_paths": {"sign": "All 5 methods with a value have it positive, though they share that assumption.", "range_across_methods_1e-10_m3_C": 30.4, "as_percent_of_their_mean_size": 240.0, "equal_times_give_the_opposite_sign_in": ["HSE06", "r²SCAN with spin–orbit coupling"]}, "from_that_mean": {"r²SCAN": {"sign": "as of holes", "Hall_density_1e22_per_cm3": 0.605, "Hall_density_per_atom": 0.146, "Hall_mobility_for_each_nm_of_path_cm2_V_s": 1.93}, "PBEsol": {"sign": "as of holes", "Hall_density_1e22_per_cm3": 0.562, "Hall_density_per_atom": 0.135, "Hall_mobility_for_each_nm_of_path_cm2_V_s": 2.24}, "LAK": {"sign": "as of holes", "Hall_density_1e22_per_cm3": 0.617, "Hall_density_per_atom": 0.149, "Hall_mobility_for_each_nm_of_path_cm2_V_s": 1.82}}, "by_band_in_r²SCAN_for_equal_paths": {"about": "The bands near the Fermi level, upwards in energy, but for those with next to no part. Two that a screw axis sticks together on a face of the zone count as one.", "bands": [{"percent_of_the_conductivity": 0.0, "part_of_the_mean_Hall_coefficient_1e-10_m3_C": 0.012}, {"percent_of_the_conductivity": 0.4, "part_of_the_mean_Hall_coefficient_1e-10_m3_C": 0.56}, {"percent_of_the_conductivity": 2.2, "part_of_the_mean_Hall_coefficient_1e-10_m3_C": 2.65}, {"percent_of_the_conductivity": 48.1, "part_of_the_mean_Hall_coefficient_1e-10_m3_C": 25.3}, {"percent_of_the_conductivity": 49.2, "part_of_the_mean_Hall_coefficient_1e-10_m3_C": -18.2}]}, "magnetoresistance": {"about": "The rise of the resistivity in a field, in % and to no finer than 0.001, for equal paths. It depends only on the field times the path. A mean is over fields and currents along x, y and z. These values have no lab check.", "transverse_mean": {"r²SCAN": {"100 T nm": 3.8, "1000 T nm": 79.0}, "PBEsol": {"100 T nm": 4.3, "1000 T nm": 91.0}, "LAK": {"100 T nm": 3.4, "1000 T nm": 73.0}, "HSE06": {"100 T nm": 3.9, "1000 T nm": 89.0}, "r²SCAN with spin–orbit coupling": {"100 T nm": 2.8, "1000 T nm": 73.0}}, "longitudinal_mean": {"r²SCAN": {"100 T nm": 1.5, "1000 T nm": 19.0}, "PBEsol": {"100 T nm": 1.7, "1000 T nm": 21.0}, "LAK": {"100 T nm": 1.4, "1000 T nm": 18.0}, "HSE06": {"100 T nm": 1.6, "1000 T nm": 19.0}, "r²SCAN with spin–orbit coupling": {"100 T nm": 1.1, "1000 T nm": 17.0}}}, "Fermi_surface": {"r²SCAN": {"rho_lambda_1e-16_ohm_m2": 53.4, "mean_speed_1e5_m_s": 2.98, "ballistic_conductance_1e15_S_m2": {"(001)": 0.135, "(110)": 0.14, "(111)": 0.143}}, "PBEsol": {"rho_lambda_1e-16_ohm_m2": 49.6, "mean_speed_1e5_m_s": 2.83, "ballistic_conductance_1e15_S_m2": {"(001)": 0.145, "(110)": 0.151, "(111)": 0.154}}, "LAK": {"rho_lambda_1e-16_ohm_m2": 55.4, "mean_speed_1e5_m_s": 3.07, "ballistic_conductance_1e15_S_m2": {"(001)": 0.13, "(110)": 0.135, "(111)": 0.138}}, "HSE06": {"rho_lambda_1e-16_ohm_m2": 64.0, "mean_speed_1e5_m_s": 3.55, "ballistic_conductance_1e15_S_m2": {"(001)": 0.113, "(110)": 0.117, "(111)": 0.118}}, "r²SCAN with spin–orbit coupling": {"rho_lambda_1e-16_ohm_m2": 59.0, "mean_speed_1e5_m_s": 2.63, "ballistic_conductance_1e15_S_m2": {"(001)": 0.122, "(110)": 0.128, "(111)": 0.129}}}, "at_0_K": {"Hall_coefficient_1e-10_m3_C": {"r²SCAN": {"equal_mean_free_paths": 36.4, "equal_relaxation_times": -2.12}, "PBEsol": {"equal_mean_free_paths": 38.3, "equal_relaxation_times": 2.49}, "LAK": {"equal_mean_free_paths": 27.0, "equal_relaxation_times": -4.67}, "HSE06": {"equal_mean_free_paths": 57.6}, "r²SCAN with spin–orbit coupling": {"equal_mean_free_paths": 34.7, "equal_relaxation_times": -17.6}}, "largest_change_of_a_component_with_finer_meshes_and_sheets_in_r²SCAN": {"equal_mean_free_paths": {"1e-10_m3_C": 0.052, "percent_of_the_largest_component": 0.1}, "equal_relaxation_times": {"1e-10_m3_C": 0.15, "percent_of_the_largest_component": 6.9}}}, "copper_calculated_likewise": {"Hall_coefficient_at_295_K_1e-10_m3_C": {"with_the_phonons'_scattering": {"r²SCAN": -0.399, "PBEsol": -0.389, "RPBE": -0.477}, "equal_mean_free_paths": {"r²SCAN": -0.357, "PBEsol": -0.358, "LAK": -0.35, "HSE06": -0.375}, "equal_relaxation_times": {"r²SCAN": -0.452, "PBEsol": -0.453, "LAK": -0.444}}, "transverse_magnetoresistance_at_100_T_nm_percent": {"r²SCAN": 0.027, "PBEsol": 0.027, "LAK": 0.027, "HSE06": 0.028}}, "structure_in_r²SCAN": {"conventional_cell": {"lengths_A": [9.3563, 9.3563, 9.3563], "angles_deg": [90.0, 90.0, 90.0]}, "primitive_vectors_A": [[-4.6781, 4.6781, 4.6781], [4.6781, -4.6781, 4.6781], [4.6781, 4.6781, -4.6781]], "fractional_sites": [["Sr", 0.0, 0.0, 0.0], ["Ru", 0.5, 0.5, 0.5], ["Ru", 0.0, 0.0, 0.5], ["Ru", 0.0, 0.5, 0.0], ["Ru", 0.5, 0.0, 0.0], ["Sb", 0.5016, 0.343, 0.1586], ["Sb", 0.1844, 0.343, 0.8414], ["Sb", 0.8156, 0.657, 0.1586], ["Sb", 0.4984, 0.657, 0.8414], ["Sb", 0.1586, 0.5016, 0.343], ["Sb", 0.8414, 0.1844, 0.343], ["Sb", 0.1586, 0.8156, 0.657], ["Sb", 0.8414, 0.4984, 0.657], ["Sb", 0.343, 0.1586, 0.5016], ["Sb", 0.343, 0.8414, 0.1844], ["Sb", 0.657, 0.1586, 0.8156], ["Sb", 0.657, 0.8414, 0.4984]]}, "notes_on_the_results": {"doubts": ["In HSE06 the program warned of a possible lower state, with a gap or unpaired spins, though true metals can get that warning too. None was searched for.", "At 0 K, finer settings move r²SCAN's Hall tensor for equal times by over 5% of its largest component.", "In r²SCAN its bands' parts of the mean Hall coefficient for equal paths nearly cancel, so unequal scattering could change even its sign.", "In r²SCAN and HSE06 the Hall tensor's terms change sharply with energy, which our row of energies may not resolve, so at 295 K it may be 10% off or more."]}, "run_times": ["r²SCAN relaxation of the crystal, with a search for lower electronic states, in our DFT code (17 atoms): 105 s on 32 vCPUs (AMD EPYC).", "r²SCAN Fermi sheets at 295 K, with their orbits in a magnetic field, in our DFT code, in which at least one calculation stopped for want of memory: 109 s on 16 vCPUs (Intel Xeon).", "r²SCAN Fermi sheets at 295 K, with their orbits in a magnetic field, in our DFT code (17 atoms): 145 s on 16 vCPUs (AMD EPYC 9755).", "r²SCAN Fermi sheets at 0 K, with their orbits in a magnetic field, in our DFT code, 2 runs (17 atoms): 19 to 41 s each on 16 vCPUs (AMD EPYC).", "PBEsol Fermi sheets at 295 K, with their orbits in a magnetic field, in our DFT code, in which at least one calculation stopped for want of memory: 67 s on 16 vCPUs (AMD EPYC).", "PBEsol Fermi sheets at 295 K, with their orbits in a magnetic field, in our DFT code (17 atoms): 57 s on 16 vCPUs (AMD EPYC).", "PBEsol Fermi sheets at 0 K, with their orbits in a magnetic field, in our DFT code (17 atoms): 40 s on 16 vCPUs (Intel Xeon).", "LAK Fermi sheets at 295 K, with their orbits in a magnetic field, in our DFT code, in which at least one calculation stopped for want of memory: 156 s on 16 vCPUs (AMD EPYC).", "LAK Fermi sheets at 295 K, with their orbits in a magnetic field, in our DFT code (17 atoms): 36 s on 16 vCPUs (AMD EPYC).", "LAK Fermi sheets at 0 K, with their orbits in a magnetic field, in our DFT code (17 atoms): 24 s on 16 vCPUs (AMD EPYC).", "HSE06 Fermi sheets at 295 K, with their orbits in a magnetic field, in our DFT code, in which at least one calculation stopped for want of memory: 198 s on 16 vCPUs (AMD EPYC).", "HSE06 Fermi sheets at 295 K, with their orbits in a magnetic field, in our DFT code (17 atoms): 54 s on 16 vCPUs (Intel Xeon).", "HSE06 Fermi sheets at 0 K, with their orbits in a magnetic field, in our DFT code (17 atoms): 273 s on 16 vCPUs (Intel Xeon).", "r²SCAN with spin–orbit coupling Fermi sheets at 295 K, with their orbits in a magnetic field, in our DFT code, in which at least one calculation stopped for want of memory: 176 s on 16 vCPUs (Intel Xeon).", "r²SCAN with spin–orbit coupling Fermi sheets at 295 K, with their orbits in a magnetic field, in our DFT code (17 atoms): 57 s on 16 vCPUs (AMD EPYC).", "r²SCAN with spin–orbit coupling Fermi sheets at 0 K, with their orbits in a magnetic field, in our DFT code (17 atoms): 76 s on 16 vCPUs (AMD EPYC).", "r²SCAN Fermi sheets at 295 K, for the sum over their triangles, in our DFT code (17 atoms): 605 s on 16 vCPUs (Intel Xeon).", "PBEsol Fermi sheets at 295 K, for the sum over their triangles, in our DFT code (17 atoms): 304 s on 16 vCPUs (AMD EPYC).", "LAK Fermi sheets at 295 K, for the sum over their triangles, in our DFT code, 2 runs (17 atoms): 235 to 327 s each on 16 vCPUs (AMD EPYC).", "HSE06 Fermi sheets at 295 K, for the sum over their triangles, in our DFT code (17 atoms): 563 s on 16 vCPUs (Intel Xeon).", "r²SCAN with spin–orbit coupling Fermi sheets at 295 K, for the sum over their triangles, in our DFT code, 2 runs (17 atoms): 429 to 2,105 s each on 16 vCPUs (AMD EPYC, Intel Xeon)."]}